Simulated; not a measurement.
{"formula": "Ca2CuAg", "space_group": "P2_1/m", "property": "plasma frequency and Fermi velocity", "method": {"name": "r²SCAN", "program": "The DFT code and BoltzTraP2 26.3.1", "known_error": "In our tests on 28 metals, its plasma frequencies missed the measured ones by 13% in the median and were mostly too high, most of all in the magnets Fe and FeSn, at 1.7 and 2.6 times the measured."}, "notes": ["BoltzTraP2 interpolated the bands from 5968 irreducible k-points. The sums over the Fermi surface are at 300 K, without spin–orbit coupling. The plasma frequency is Drude's, unscreened. All electrons are taken to have one mean free path λ, which isn't calculated. Correlations that make electrons heavier are left out."], "values": {"plasma_frequency_eV": 4.84, "rms_fermi_velocity_1e5_m_per_s": 6.27, "resistivity_times_mean_free_path_1e-16_ohm_m2": 14.3, "lowest_plasma_frequency_eV": 4.13, "highest_plasma_frequency_eV": 5.8, "resistivity_times_mean_free_path_along_best_axis_1e-16_ohm_m2": 10.5, "resistivity_times_mean_free_path_along_worst_axis_1e-16_ohm_m2": 18.6}, "structure": {"cell": {"a": 5.894, "b": 4.396, "c": 8.334, "beta": 110.56}, "sites": [["Ca", "2e", 0.2075, 0.25, 0.4264], ["Ca", "2e", 0.7187, 0.25, 0.9315], ["Cu", "2e", 0.1537, 0.25, 0.7838], ["Ag", "2e", 0.6474, 0.25, 0.2823]], "relaxed_in": "r²SCAN", "starting_structure": "a calculated one from the Alexandria database"}, "ground_state": {"method": "r²SCAN", "program": "dft", "energy_above_hull_meV_per_atom": 19, "magnetic_order": "none"}, "notes_on_the_results": {"notes": ["The plasma frequency is 5.80 eV along b, 4.43 at 2° from [101] and 4.13 at 19° from [10−1], with a root mean square of 4.84. On their own k-mesh, these sums have 0.58 states per eV and atom at the Fermi level.", "The resistivity times λ is 10.5 × 10⁻¹⁶ Ω m² along b, 16.8 at 8° from [101] and 18.6 at 12° from [10−1], with a harmonic mean of 14.3."]}, "run_times": {"this_property": ["r²SCAN single point with band energies, 14 runs (8 atoms, 240 k-points): from 10 s (bands at 300 k-points) to 37 s (bands at 763 k-points) on 16 vCPUs, summing to 5.3 min.", "BoltzTraP2, band interpolation and Boltzmann transport, 4 runs (8 atoms, 6 bands): from 5 s (112 irreducible k-points) to 32 s (2,153 irreducible k-points) on 4 vCPUs (AMD EPYC), summing to 56 s.", "BoltzTraP2, band interpolation and Boltzmann transport (8 atoms, 6 bands, 5,968 irreducible k-points): 84 s on 32 vCPUs (AMD EPYC).", "Together these used 2.2 vCPU-hours."]}}